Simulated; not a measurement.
{"formula": "CaB2O4", "space_group": "P6_3", "property": "electric field gradients and quadrupole couplings", "method": {"name": "r²SCAN", "program": "dft", "known_error": "In our tests on 74 crystals, 83 quadrupole couplings of various elements lay typically 10% from the measured ones, and within 25% four times in five, though small ones can be far off."}, "notes": ["The gradients are for atoms at rest. Vzz is the tensor's principal value of largest size. A coupling is the size of eQVzz/h, for the isotope's tabulated quadrupole moment Q (Stone, IAEA, INDC(NDS)-0833, 2021). A site's number counts its element's sites in the structure's order.", "The remaining notes are on the crystal's structure and ground state.", "The gap in r²SCAN is typically 20 to 30% too narrow, by our tests."], "caution": "Some of these results are doubtful; see the notes after them.", "values": {"sites": {"Ca1": {"Vzz_1e21_V_per_m2": -2.28, "asymmetry": 0.0, "isotope": "43Ca", "quadrupole_coupling_size_MHz": 2.25, "highest_NQR_line_MHz": 0.483}, "Ca2": {"Vzz_1e21_V_per_m2": 3.99, "asymmetry": 0.92, "isotope": "43Ca", "quadrupole_coupling_size_MHz": 3.93, "highest_NQR_line_MHz": 0.766}, "B1": {"Vzz_1e21_V_per_m2": 0.045, "asymmetry": 0.0, "Vzz_axis": "along c (towards a neighbouring O)", "isotope": "11B", "quadrupole_coupling_size_MHz": 0.044, "highest_NQR_line_MHz": 0.022}, "B2": {"Vzz_1e21_V_per_m2": 0.014, "asymmetry": 0.0, "Vzz_axis": "along c (towards a neighbouring O)", "isotope": "11B", "quadrupole_coupling_size_MHz": 0.013, "highest_NQR_line_MHz": 0.007}, "B3": {"Vzz_1e21_V_per_m2": 0.183, "asymmetry": 0.71, "Vzz_axis": "at 89° to its shortest bond (to O)", "isotope": "11B", "quadrupole_coupling_size_MHz": 0.18, "highest_NQR_line_MHz": 0.097}, "B4": {"Vzz_1e21_V_per_m2": 0.21, "asymmetry": 0.29, "Vzz_axis": "towards a neighbouring O", "isotope": "11B", "quadrupole_coupling_size_MHz": 0.21, "highest_NQR_line_MHz": 0.106}, "O1": {"Vzz_1e21_V_per_m2": 12.1, "asymmetry": 0.0, "isotope": "17O", "quadrupole_coupling_size_MHz": 7.49, "highest_NQR_line_MHz": 2.25}, "O2": {"Vzz_1e21_V_per_m2": 10.1, "asymmetry": 0.46, "isotope": "17O", "quadrupole_coupling_size_MHz": 6.26, "highest_NQR_line_MHz": 1.81}, "O3": {"Vzz_1e21_V_per_m2": 9.31, "asymmetry": 0.53, "isotope": "17O", "quadrupole_coupling_size_MHz": 5.76, "highest_NQR_line_MHz": 1.65}, "O4": {"Vzz_1e21_V_per_m2": 10.6, "asymmetry": 0.23, "isotope": "17O", "quadrupole_coupling_size_MHz": 6.56, "highest_NQR_line_MHz": 1.95}, "O5": {"Vzz_1e21_V_per_m2": 8.82, "asymmetry": 0.57, "isotope": "17O", "quadrupole_coupling_size_MHz": 5.46, "highest_NQR_line_MHz": 1.55}, "O6": {"Vzz_1e21_V_per_m2": 8.23, "asymmetry": 0.49, "isotope": "17O", "quadrupole_coupling_size_MHz": 5.09, "highest_NQR_line_MHz": 1.47}}}, "structure": {"cell": {"a": 8.894, "c": 7.308}, "sites": [["Ca", "2a", 0, 0, 0], ["Ca", "6c", 0.0339, 0.5168, 0.4649], ["B", "2b", "1/3", "2/3", 0.1812], ["B", "2b", "1/3", "2/3", 0.7958], ["B", "6c", 0.1565, 0.8297, 0.7818], ["B", "6c", 0.1573, 0.8311, 0.1653], ["O", "2b", "1/3", "2/3", 0.9896], ["O", "6c", 0.0079, 0.8185, 0.2625], ["O", "6c", 0.0109, 0.7075, 0.6643], ["O", "6c", 0.0992, 0.7769, 0.9734], ["O", "6c", 0.1858, 0.4972, 0.7288], ["O", "6c", 0.2093, 0.716, 0.2562]], "relaxed_in": "r²SCAN", "starting_structure": "a calculated one from the Open Quantum Materials Database"}, "ground_state": {"method": "r²SCAN", "program": "dft", "energy_above_hull_meV_per_atom": 29, "magnetic_order": "none"}, "notes_on_the_results": {"notes": ["By Löwdin's projections, B1's p orbital along the axis of Vzz holds 0.60 electrons, and the two across it 0.61 each on average; B3's p orbital along the axis of Vzz holds 0.59 electrons, and the two across it 0.60 each on average; B4's p orbital along the axis of Vzz holds 0.59 electrons, and the two across it 0.61 each on average. These counts move charge from anions to cations, so they compare only between sites with like neighbours, and to about 0.03 electron. In our tests an imbalance of under 0.2 electron followed the gradient poorly.", "Where the asymmetry is near 1, Vzz's sign and axis say little.", "The remaining notes are on the crystal's structure and ground state.", "The crystal lies 29 meV per atom above another structure of this formula, a measured one (COD 9009534) in space group Pccn."]}, "run_times": {"this_property": ["r²SCAN single point with electric field gradients (56 atoms, 5×5×5 k-mesh): 29 s on 16 vCPUs (Intel Xeon).", "r²SCAN single point (56 atoms, 5×5×5 k-mesh): 39 s on 16 vCPUs (Intel Xeon).", "Together these used 18 vCPU-minutes."]}}